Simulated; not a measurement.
{"material": "Y₃Si₅ on AlGaN₂(0001)", "family": "contacts to nitride semiconductors", "design": {"semiconductor": "AlGaN2", "face": "(0001)", "contact": "Y3Si5"}, "name": "Y₃Si₅ on AlGaN₂(0001)", "semiconductor": "AlGaN2", "semiconductor_face": "(0001)", "contact": "Y3Si5", "contact_structure": "AlB₂ type with ordered vacancies", "contact_space_group": "P-62m", "spin": "none, so any magnetic order is left out", "terminating_element": null, "segregated_element": null, "method": "Periodic cells of alternating semiconductor and contact, each with two interfaces and its own orientation of the contact, which takes the strain. The learned potential PET-MAD chose each cell's endings and arrangement. Our DFT code then relaxed all but the semiconductor's middle in r²SCAN (with that build's own PAW datasets, at 510 eV). That build's own runs of the bulk crystals set its energies and levels against tables of the crystals' lattices, energies of formation and HSE06 band edges. Those tables and the comparison with measurements were made beforehand, with older builds of our DFT code. A barrier joins r²SCAN's Fermi level to the bulk's HSE06 band edges through the electrostatic potential in that middle, with spin–orbit coupling in the valence edge. It is the named face's, and the interface energy is the mean of that face's and the opposite one's. The interface energy is against the bulk semiconductor and the strained contact, whose strain energy is the learned potential's, at the chemical potentials given, which are in the middle of any range that is left free, and against the pure element for any added atoms. That with no reservoir has each cell at the potentials that favour it least, of those that the two crystals allow with the difference between the two mixed elements held as given. A relaxation has settled once its forces are under 0.12 eV/Å and the next step promises under 0.03 eV, or once they are under 0.35 eV/Å and two steps have gained under 0.03 eV.", "check_against_measurements": {"summary": "This method failed its comparison with measurements on such contacts. Against published electron barriers of 13 contacts on GaN and AlN, it was 1.16 eV off (root mean square), though studies of n-type and p-type layers differ by more than that among themselves. Within one study, the difference between two contacts was 1.00 eV off, which is worse than the 0.42 eV of predicting none. AlGaN₂, BN, most compounds and interface energies are unchecked. That comparison came before the search was made to favour stoichiometric faces, and a rerun of most of its cases was still worse than predicting none. The calculated gaps of GaN and AlN are 3.15 and 5.61 eV, against a measured 3.43 (Liu et al., MRS Proceedings) and 6.02 (Physical Review B 82, 075208, 2010). So these values are this method's, and aren't known to be a real contact's.", "properties": {}}, "notes": ["with one cell, the barrier is that of the arrangement found, and another search could give a different one", "across this face the ordered alloy is a stack of pure planes, and each face is tried with only three of its four endings, so which parent compound's layer the contact meets, and a surplus of up to a plane, needn't be a preference", "on this polar face the barrier is rough, as the potential's slope in the semiconductor's middle is followed in a straight line to the face", "every interface is clean and at 0 K; the search lets the outer 3 to 4 Å of each crystal mix, which for a reactive metal can take up most or all of the contact, as that may be only 11 Å thick", "the search is short and can miss the lowest arrangement, and the barriers have no image lowering or band bending", "the k-mesh is shifted to leave out the zone's centre, so states at a band's very edge aren't sampled; a negative barrier means that the Fermi level lies in the band, and its size is rough", "VASP supplied the band edges' small steps from the k-mesh to the true extrema, and the spin–orbit shift", "the two mixed elements' chemical potentials differ as the energies of formation of AlN and GaN do, or as nearly as the contact allows", "in choosing the cells, any more or less N than a stoichiometric face has was priced at whichever end of the semiconductor's range of chemical potentials favours it least", "AlGaN₂ is an ordered crystal, which stands for the alloy with equal parts", "the search could add or remove outer atoms, so the element that meets the contact needn't be the one that usually ends this face"], "caution": "Some of these results are doubtful; see the notes after them.", "electron_barrier_eV": 0.79, "hole_barrier_eV": 3.39, "hse06_band_gap_eV": 4.18, "interface_energy_J_per_m2": 0.28, "interface_energy_with_no_reservoir_J_per_m2": 1.27, "values_are": "means over the cells", "cells_without_a_result": 0, "barrier_standard_error_eV": 0.27, "barrier_standard_error_is": "from the 0.27 eV by which such a contact's cells usually scatter", "chemical_potentials_against_the_elements_eV": {"Al": -2.6, "Ga": -0.65, "N": -0.65, "Y": -0.96, "Si": -0.58}, "cells": [{"contact_face": "(0001)", "contact_strains_percent": [-5.3, -5.3], "area_angstrom2": 34.3, "formula": "Al16Ga16N35Si16Y12", "electron_barrier_eV": 0.79, "hole_barrier_eV": 3.39, "interface_energy_J_per_m2": 0.28, "rough_electron_barrier_at_the_opposite_face_eV": 0.92, "k_mesh": [6, 6, 1], "largest_force_eV_per_angstrom": 0.092, "relaxation_settled": true, "thickest_mixed_layer_angstrom": 0.1, "contact_atoms": 28, "contact_atoms_over_3.6_angstrom_from_the_semiconductors": 19, "structure_from_the_learned_potential": {"lattice_angstrom": [[6.291, -0.0, 0.0], [-3.145, 5.448, 0.0], [2.296, -0.138, 36.825]], "species": ["Si", "Si", "Si", "Si", "Si", "Y", "Y", "Y", "N", "N", "N", "N", "Ga", "Ga", "Ga", "Ga", "N", "N", "N", "N", "Al", "Al", "Al", "Al", "N", "N", "N", "N", "Ga", "Ga", "Ga", "Ga", "N", "N", "N", "N", "Al", "Al", "Al", "Al", "N", "N", "N", "N", "Ga", "Ga", "Ga", "Ga", "N", "N", "N", "N", "Al", "Al", "Al", "Al", "N", "N", "N", "N", "Ga", "Ga", "Ga", "Ga", "Al", "Al", "N", "N", "N", "N", "Al", "Al", "Si", "N", "N", "N", "Y", "Y", "Y", "Si", "Si", "Si", "Si", "Si", "Y", "Y", "Y", "Si", "Si", "Si", "Si", "Si", "Y", "Y", "Y"], "cartesian_positions_angstrom": [[1.586, 2.751, -14.691], [-1.562, 4.572, -14.631], [-0.764, 2.32, -14.613], [2.384, 5.002, -14.619], [3.137, 0.939, -14.614], [0.722, 0.956, -12.536], [0.462, 4.403, -12.55], [3.571, 2.905, -12.537], [1.572, 2.723, -10.758], [4.704, 2.73, -10.554], [0.011, 0.006, -10.567], [-0.0, 5.433, -10.556], [1.618, 4.54, -9.838], [3.125, 1.775, -9.839], [-1.572, 4.541, -9.834], [-0.026, 1.854, -9.836], [1.579, 4.532, -7.915], [3.136, 1.815, -7.915], [0.004, 1.824, -7.914], [-1.573, 4.54, -7.903], [-0.001, 5.442, -7.31], [0.006, 0.002, -7.309], [4.713, 2.728, -7.31], [1.573, 2.724, -7.298], [-0.002, 0.003, -5.439], [-1.575, 2.723, -5.44], [3.146, 0.0, -5.44], [1.571, 2.725, -5.432], [1.573, 4.542, -4.75], [3.145, 1.816, -4.75], [-1.573, 4.541, -4.753], [-0.002, 1.818, -4.75], [1.573, 4.54, -2.798], [3.145, 1.816, -2.798], [-1.573, 4.54, -2.798], [0.0, 1.816, -2.798], [0.0, 0.0, -2.226], [-1.573, 2.724, -2.226], [3.145, -0.0, -2.226], [1.573, 2.724, -2.226], [0.0, 0.0, -0.334], [-1.573, 2.724, -0.334], [3.145, -0.0, -0.334], [1.573, 2.724, -0.334], [1.573, 4.54, 0.334], [3.145, 1.816, 0.334], [-1.573, 4.54, 0.334], [0.0, 1.816, 0.334], [1.573, 4.54, 2.3], [3.145, 1.816, 2.3], [-1.573, 4.54, 2.3], [0.0, 1.816, 2.3], [0.0, 0.0, 2.872], [-1.573, 2.724, 2.872], [3.145, -0.0, 2.872], [1.573, 2.724, 2.872], [0.025, 0.015, 4.788], [-1.596, 2.74, 4.793], [3.142, -0.028, 4.794], [1.569, 2.722, 4.848], [1.602, 4.572, 5.371], [3.159, 1.777, 5.374], [-1.579, 4.542, 5.445], [-0.045, 1.822, 5.38], [0.119, 5.376, 7.972], [1.571, 2.725, 7.527], [3.111, 1.723, 7.391], [1.677, 4.557, 7.374], [-0.064, 1.889, 7.402], [-1.583, 4.538, 7.554], [4.6, 2.653, 8.004], [-0.01, 0.132, 8.019], [-1.548, 4.546, 9.638], [4.258, 2.922, 9.853], [0.417, 0.307, 9.862], [0.102, 4.869, 9.784], [-0.26, 2.458, 11.329], [2.667, 4.312, 11.53], [2.998, 0.906, 11.507], [5.348, 0.798, 13.574], [1.571, 2.256, 13.583], [3.938, 2.689, 13.579], [-1.699, 5.005, 13.534], [0.631, 4.425, 13.557], [2.756, 4.336, 15.707], [-0.368, 2.707, 15.74], [2.942, 0.811, 15.708], [3.879, 2.615, 17.88], [0.731, 4.434, 17.879], [-1.607, 4.848, 17.87], [1.541, 2.195, 17.886], [5.415, 0.798, 17.886], [2.772, 4.34, 20.038], [-0.365, 2.713, 20.039], [2.936, 0.795, 20.039]]}, "structure_relaxed_in_r2scan": {"lattice_angstrom": [[6.291, 0.0, 0.0], [-3.145, 5.448, 0.0], [2.117, -0.03, 36.631]], "species": ["Si", "Si", "Si", "Si", "Si", "Y", "Y", "Y", "N", "N", "N", "N", "Ga", "Ga", "Ga", "Ga", "N", "N", "N", "N", "Al", "Al", "Al", "Al", "N", "N", "N", "N", "Ga", "Ga", "Ga", "Ga", "N", "N", "N", "N", "Al", "Al", "Al", "Al", "N", "N", "N", "N", "Ga", "Ga", "Ga", "Ga", "N", "N", "N", "N", "Al", "Al", "Al", "Al", "N", "N", "N", "N", "Ga", "Ga", "Ga", "Ga", "Al", "Al", "N", "N", "N", "N", "Al", "Al", "Si", "N", "N", "N", "Y", "Y", "Y", "Si", "Si", "Si", "Si", "Si", "Y", "Y", "Y", "Si", "Si", "Si", "Si", "Si", "Y", "Y", "Y"], "cartesian_positions_angstrom": [[1.581, 2.738, -14.675], [-1.556, 4.56, -14.641], [-0.762, 2.315, -14.61], [2.385, 4.981, -14.618], [3.138, 0.923, -14.607], [0.768, 0.931, -12.565], [0.426, 4.347, -12.571], [3.551, 2.95, -12.564], [1.572, 2.725, -10.699], [4.694, 2.732, -10.522], [0.019, 0.015, -10.528], [0.004, 5.424, -10.522], [1.615, 4.544, -9.849], [3.127, 1.778, -9.851], [-1.572, 4.541, -9.839], [-0.025, 1.851, -9.85], [1.581, 4.532, -7.89], [3.135, 1.813, -7.89], [0.002, 1.827, -7.89], [-1.573, 4.54, -7.871], [0.0, 5.442, -7.319], [0.006, 0.004, -7.318], [4.712, 2.727, -7.319], [1.573, 2.724, -7.306], [-0.001, 0.003, -5.424], [-1.575, 2.722, -5.424], [3.148, -0.001, -5.424], [1.573, 2.724, -5.418], [1.574, 4.541, -4.759], [3.146, 1.814, -4.759], [-1.573, 4.54, -4.764], [-0.002, 1.817, -4.759], [1.573, 4.54, -2.798], [3.145, 1.816, -2.798], [-1.573, 4.54, -2.798], [0.0, 1.816, -2.798], [0.0, 0.0, -2.226], [-1.573, 2.724, -2.226], [3.145, 0.0, -2.226], [1.573, 2.724, -2.226], [0.0, 0.0, -0.334], [-1.573, 2.724, -0.334], [3.145, 0.0, -0.334], [1.573, 2.724, -0.334], [1.573, 4.54, 0.334], [3.145, 1.816, 0.334], [-1.573, 4.54, 0.334], [0.0, 1.816, 0.334], [1.573, 4.54, 2.3], [3.145, 1.816, 2.3], [-1.573, 4.54, 2.3], [0.0, 1.816, 2.3], [0.0, 0.0, 2.872], [-1.573, 2.724, 2.872], [3.145, 0.0, 2.872], [1.573, 2.724, 2.872], [0.013, 0.013, 4.773], [-1.59, 2.727, 4.773], [3.152, -0.018, 4.773], [1.573, 2.723, 4.752], [1.597, 4.526, 5.43], [3.123, 1.803, 5.431], [-1.572, 4.539, 5.421], [0.001, 1.841, 5.431], [0.095, 5.415, 7.92], [1.573, 2.721, 8.165], [3.102, 1.764, 7.377], [1.642, 4.527, 7.377], [-0.023, 1.879, 7.379], [-1.572, 4.539, 7.455], [4.642, 2.658, 7.927], [-0.017, 0.097, 7.925], [-1.567, 4.536, 9.681], [4.38, 2.897, 9.776], [0.324, 0.204, 9.777], [0.024, 5.067, 9.766], [-0.214, 2.228, 11.148], [2.054, 4.48, 11.108], [2.884, 1.392, 11.165], [4.744, 0.898, 13.335], [1.602, 2.722, 13.401], [3.963, 3.181, 13.298], [-2.349, 5.896, 13.368], [0.007, 4.516, 13.307], [2.57, 4.486, 15.54], [-0.492, 2.696, 15.528], [2.728, 0.948, 15.527], [3.693, 2.716, 17.662], [0.546, 4.523, 17.663], [-1.787, 4.949, 17.678], [1.358, 2.29, 17.725], [5.212, 0.899, 17.731], [2.581, 4.406, 19.861], [-0.569, 2.842, 19.86], [2.787, 0.892, 19.855]]}}], "notes_on_the_results": {"notes": ["in cell 1 one or more of the contact's atoms have at least four N neighbours, as in their nitride, which the mixed layer's thickness can miss; the barrier is that of this reacted interface", "in cell 1 the two interfaces together hold much more N than the semiconductor's formula gives, as the search could add and remove atoms; a real contact with less N to draw on could have another barrier", "the search could add or remove atoms at the chemical potentials given, as if from a reservoir, and the interface energy includes what that gained; had the two crystals been their only source, with pure elements left over or the alloy's proportions shifted, the same cells would give 1.27 J/m², or less if those elements reacted in turn"]}, "run_times": ["structure search with the learned potential PET-MAD (95 atoms): 396 s on 16 vCPUs (Intel Xeon).", "r²SCAN relaxation of a contact's cell in our DFT code (95 atoms): 277 s on 16 vCPUs (AMD EPYC).", "r²SCAN single point of a contact's cell in our DFT code (95 atoms): 55 s on 16 vCPUs (AMD EPYC).", "r²SCAN single point of the bulk semiconductor in our DFT code (4 atoms): 4 s on 16 vCPUs (AMD EPYC).", "r²SCAN single points of the bulk references in our DFT code, 3 runs (2 to 8 atoms): 4 to 13 s each on 8 vCPUs (AMD EPYC, Intel Xeon).", "r²SCAN single points of the bulk references in our DFT code, 4 runs (1 to 4 atoms): 4 to 7 s each on 16 vCPUs (AMD EPYC)."]}